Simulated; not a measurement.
{"formula": "CsSbS2", "space_group": "P2_1/c", "property": "the gap in a hybrid made for molecules, with unscreened exchange at long range", "method": {"name": "a long-range corrected hybrid, starting from the crystal as relaxed in r²SCAN+rVV10", "program": "dft", "settings": {"hybrid": "CAM-B3LYP"}, "run_in": "CAM-B3LYP", "as_run": ["The DFT code calculated the crystal as relaxed in r²SCAN+rVV10, with no atom moved, in CAM-B3LYP, which has 19% exact exchange at short range and 65% at long range, with parameters fitted to molecules."], "in_general": "CAM-B3LYP (Yanai et al., 2004) and LC-ωPBE (Vydrov and Scuseria, 2006) lack a crystal's screening. Spin–orbit coupling and zero-point motion are left out. Allowing for those, in our tests CAM-B3LYP's gaps were 1 to 3 eV too wide in semiconductors and main-group oxides, and LC-ωPBE's 4 to 5, reaching 5 and 7 with partly filled d shells. CAM-B3LYP was within about 1 eV in alkali halides and alkaline-earth fluorides. The DFT code gives the levels and the moments. Our own scripts find the band edges, taking levels between the k-mesh's points from a like hybrid of shorter range."}, "notes": ["The DFT code calculated the crystal as relaxed in r²SCAN+rVV10, with no atom moved, in CAM-B3LYP, which has 19% exact exchange at short range and 65% at long range, with parameters fitted to molecules."], "structure": {"cell": {"a": 7.539, "b": 9.802, "c": 7.121, "beta": 102.32}, "sites": [["Cs", "4e", 0.1564, 0.0688, 0.2896], ["Sb", "4e", 0.4059, 0.6675, 0.3617], ["S", "4e", 0.1849, 0.7452, 0.547], ["S", "4e", 0.3174, 0.0655, 0.8019]], "relaxed_in": "r²SCAN+rVV10", "starting_structure": "a measured one from the Crystallography Open Database"}, "values": {"band_gap_by_CAM-B3LYP_in_eV": 5.29}, "notes_on_the_results": {"notes": ["Band gap (CAM-B3LYP): 5.29 eV, indirect, from the zone-boundary point k = (0.5, 0.5, 0) to the zone-boundary point k = (0.5, 0, 0). The least direct gap is 5.40 eV, at a point near k = (0.5, 0.25, 0). r²SCAN+rVV10's own gap is 2.15 eV, from a point near k = (0.05, 0, 0.34) to a point near k = (0.33, 0, 0), and its least direct gap is 2.33 eV. Here k is in the reciprocal axes of the conventional cell."]}, "run_times": {"this_calculation": ["CAM-B3LYP single point (16 atoms, 20 k-points): 2.6 min on 16 vCPUs (Intel Xeon).", "The DFT code, double-range-separated hybrid single point with band energies (16 atoms, 20 k-points, bands at 10 k-points): 5.3 min on 16 vCPUs (AMD EPYC).", "Together these used 2.1 vCPU-hours."]}}